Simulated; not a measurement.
{"formula": "V5Sb(PO4)6", "space_group": "P1", "property": "Mössbauer parameters", "of": {"nucleus": "121Sb"}, "method": {"name": "r²SCAN", "program": "dft", "known_error": "In our tests its isomer shifts missed 16 measured ones by 0.5 mm/s on average, and its quadrupole couplings missed 83 measured ones of various elements, three of them Sb's, by 10% in the median."}, "notes": ["The parameters are for atoms at rest. Velocities are for the γ ray of 37.13 keV. They are calculated without the U, on the structure and in the magnetic order that r²SCAN+U gave. The coupling is eQVzz, for the ground level's tabulated quadrupole moment Q of −543 mb (Stone, IAEA, INDC(NDS)-0833, 2021).", "The hyperfine field rests on the calculated magnetic order, leaves out its orbital and dipolar parts, and isn't given as a value. At Sb in Pd₂MnSb it was 15% too large (Phys. Rev. C 13, OSTI 7362589).", "The isomer shift is against InSb, from the density at the nucleus by a straight line that is fitted to the measured shifts of 16 sites. In our tests that line put InSb itself at +0.47 mm/s, and not at zero. How well it ranks similar crystals hasn't been tested.", "Spin–orbit coupling is left out, which can move the gradients at and beside Sb. In our tests it moved some heavy elements' by next to nothing, and Bi's in Bi₂Se₃ by over half.", "The gradients are those of the magnetic state, whose order, uneven filling of the orbitals or slight distortion can give a site a gradient or an asymmetry that the structure's symmetry forbids.", "Where the asymmetry is near 1, the signs and Vzz's axis say little.", "The remaining notes are on the crystal's structure and ground state.", "In our tests on oxides, the gap in r²SCAN with a U missed measured ones by 0.5 eV on average, and was about as often too wide as too narrow.", "r²SCAN+U can choose the wrong magnetic order, or give one to a crystal that really has none.", "With a U, an order of the d orbitals can distort a crystal far more than it really does."], "caution": "The crystal's structure or ground state is in some doubt; see the notes after the results.", "structure": {"cell": {"a": 8.236, "b": 8.332, "c": 8.354, "alpha": 62.74, "beta": 63.36, "gamma": 63.35}, "sites": [["V", "1a", 0, 0, 0], ["V", "1a", 0.1472, 0.1418, 0.1427], ["V", "1a", 0.3536, 0.3555, 0.3591], ["V", "1a", 0.5052, 0.5048, 0.5008], ["V", "1a", 0.6532, 0.6502, 0.6493], ["Sb", "1a", 0.8454, 0.8423, 0.8432], ["P", "1a", 0.0745, 0.4448, 0.7541], ["P", "1a", 0.2556, 0.9506, 0.5482], ["P", "1a", 0.4434, 0.753, 0.0707], ["P", "1a", 0.5487, 0.2572, 0.9524], ["P", "1a", 0.7553, 0.0719, 0.4423], ["P", "1a", 0.9503, 0.5459, 0.254], ["O", "1a", 0.0689, 0.2448, 0.9032], ["O", "1a", 0.0818, 0.5739, 0.8296], ["O", "1a", 0.0956, 0.9386, 0.7464], ["O", "1a", 0.1064, 0.5014, 0.3303], ["O", "1a", 0.1946, 0.9825, 0.387], ["O", "1a", 0.2397, 0.9006, 0.0669], ["O", "1a", 0.2703, 0.4181, 0.5956], ["O", "1a", 0.3245, 0.1092, 0.509], ["O", "1a", 0.3912, 0.1909, 0.9798], ["O", "1a", 0.4122, 0.7539, 0.5732], ["O", "1a", 0.414, 0.5933, 0.2654], ["O", "1a", 0.5044, 0.3246, 0.1101], ["O", "1a", 0.5243, 0.6876, 0.9021], ["O", "1a", 0.5682, 0.8332, 0.082], ["O", "1a", 0.5756, 0.4124, 0.7538], ["O", "1a", 0.5951, 0.2654, 0.4163], ["O", "1a", 0.6876, 0.9018, 0.5183], ["O", "1a", 0.7509, 0.0976, 0.9414], ["O", "1a", 0.7508, 0.572, 0.4081], ["O", "1a", 0.8349, 0.0759, 0.5714], ["O", "1a", 0.9045, 0.0703, 0.2433], ["O", "1a", 0.9051, 0.5222, 0.6838], ["O", "1a", 0.9434, 0.7465, 0.0952], ["O", "1a", 0.981, 0.3901, 0.1898]], "relaxed_in": "r²SCAN+U (U = 1 eV on V)", "starting_structure": "a calculated one from the Materials Project"}, "values": {"sites": {"Sb": {"isomer_shift_mm_per_s": -10.17, "quadrupole_coupling_mm_per_s": -1.47, "Vzz_1e21_V_per_m2": 3.35, "asymmetry": 0.85, "Vzz_axis": "at 45° to its shortest bond (to O)", "contact_hyperfine_field_T": null}}}, "ground_state": {"method": "r²SCAN+U", "program": "dft", "energy_above_hull_meV_per_atom": 92, "magnetic_order": "ferrimagnetic", "kind_of_order_is_decided_in_this_method": false}, "notes_on_the_results": {"notes": ["At Sb the calculation gives a contact hyperfine field of −1.7 T, counted as positive along the crystal's net spin moment.", "By Löwdin's projections, Sb's valence shell holds 1.88 s and 1.57 p electrons, of which the p orbital along the axis of Vzz holds 0.52 electrons, and the two across it 0.52 each on average. These counts move charge from anions to cations, so they compare only between sites with like neighbours, and to about 0.03 electron. In our tests an imbalance of under 0.2 electron followed the gradient poorly. In a few test crystals an s electron was worth about −19 mm/s of shift, and a p electron +1.", "The remaining notes are on the crystal's structure and ground state.", "The crystal's relaxation began in space group R3 with 36 atoms in the primitive cell, and didn't keep that symmetry.", "The magnetic order is undecided, since the lowest states are too close to rank with confidence.", "The electrons with a U may settle in several states, and this is the lowest that a search found in this cell."]}, "run_times": {"this_property": ["r²SCAN single point, 3 runs (36 atoms, spin-polarised): from 68 s (3×3×3 k-mesh) to 5.3 min (5×5×5 k-mesh) on 16 vCPUs (AMD EPYC), summing to 11 min.", "r²SCAN single point with electric field gradients (36 atoms, 5×5×5 k-mesh, spin-polarised): 3.5 min on 16 vCPUs (AMD EPYC).", "Together these used 3.8 vCPU-hours."]}}